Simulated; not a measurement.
{"formula": "C12H9ClN4Pt", "space_group": "C2/c", "property": "spin–orbit splittings at the band edges", "method": {"name": "r²SCAN with spin–orbit coupling", "program": "dft", "known_error": "In our tests on 11 semiconductors with no atom heavier than tellurium, r²SCAN's split-off energies were typically 5% under the measured ones (in Carrier and Wei, arXiv:cond-mat/0403409), while its gaps are usually too narrow, and its spin splittings have had only one test against measurement (Sakano et al., arXiv:1205.3005)."}, "notes": ["The bands, and so the gap, were made self-consistent with spin–orbit coupling, with no atom moved.", "The crystal has an inversion, which with time reversal keeps every level twofold, so no band's spins are split.", "Coordinates of k are in the reciprocal axes of the conventional cell.", "The remaining notes are on the crystal's structure and ground state.", "In a crystal of molecules, the gap in r²SCAN+rVV10 was typically 35 to 45% narrower than by G₀W₀ in our tests.", "With spin–orbit coupling a gap in r²SCAN+rVV10 is usually too narrow, so it needn't be nearer the real one than the gap without."], "values": {"r²SCAN_gap_without_the_coupling_eV": 2.78, "r²SCAN_gap_with_the_coupling_eV": 2.65, "valence_top_at": "zone-boundary point k = (0, 1, 0)", "conduction_bottom_at": "zone-boundary point k = (0, 1, 0)", "valence_spin_splitting_meV": 0, "valence_spin_splitting_coefficient_α_eV_Å": 0, "conduction_spin_splitting_meV": 0, "conduction_spin_splitting_coefficient_α_eV_Å": 0}, "structure": {"cell": {"a": 10.36, "b": 14.709, "c": 7.618, "beta": 100.35}, "sites": [["Pt", "4e", 0, 0.1102, 0.25], ["C", "4e", 0, 0.7944, 0.25], ["C", "4e", 0, 0.9807, 0.25], ["C", "8f", 0.1032, 0.0658, 0.699], ["C", "8f", 0.1046, 0.1602, 0.6958], ["C", "8f", 0.1397, 0.4319, 0.931], ["C", "8f", 0.1885, 0.4827, 0.4045], ["C", "8f", 0.2315, 0.3702, 0.8865], ["N", "8f", 0.1695, 0.0856, 0.1649], ["N", "8f", 0.1967, 0.0056, 0.6525], ["H", "4e", 0, 0.7209, 0.25], ["H", "8f", 0.0511, 0.4152, 0.9792], ["H", "8f", 0.1506, 0.4151, 0.4175], ["H", "8f", 0.1834, 0.1976, 0.6523], ["H", "8f", 0.2322, 0.297, 0.8883], ["Cl", "4e", 0, 0.2753, 0.25]], "relaxed_in": "r²SCAN+rVV10", "starting_structure": "a measured one from the Crystallography Open Database"}, "ground_state": {"method": "r²SCAN+rVV10", "program": "dft", "energy_above_hull_meV_per_atom": 281, "magnetic_order": "none"}, "notes_on_the_results": {"notes": ["Without the coupling, neither edge is a threefold level that lies clear of the other bands, so no split-off energy is given."]}, "run_times": {"this_property": ["r²SCAN single point, 2 runs (54 atoms): 13 s (24 k-points) and 33 s (80 k-points) on 16 vCPUs (Intel Xeon).", "r²SCAN single point with band energies, 2 runs (54 atoms, 24 k-points): 7 s (bands at 5 k-points) and 30 s (bands at 50 k-points) on 16 vCPUs.", "r²SCAN+SOC single point with band energies (54 atoms, 24 k-points, with a search for the band edges over many further k-points): 12 s on 16 vCPUs (AMD EPYC).", "Together these used 25 vCPU-minutes."]}}